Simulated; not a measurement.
{"formula": "In3O3N", "space_group": "R-3m", "property": "relaxed structure and formation energy", "method": {"name": "r²SCAN", "program": "dft", "known_error": "On oxides and halides in our tests, it missed measured formation enthalpies by 0.07 eV per atom and volumes by 1% on average. Its competing phases and elements may have used one too. Put on one zero, their energies agreed within 0.13 meV per atom in nine of ten, but about one magnetic run in fifty ended in another state."}, "notes": ["A learned potential took the relaxation's first steps, and DFT finished it. No distortion of lower symmetry was looked for, except any that an order of spins or orbitals brings, so the crystal may be unstable against one.", "The hull is built from a list of measured and predicted phases of these elements, in the same method. Most of those were relaxed by a learned potential and then loosely by DFT, which in a few left the potential's cell as it was.", "A label such as In1 counts that element's sites, in the structure's order.", "The formation energy is relative to tetragonal In, O₂ molecules and N₂ molecules.", "The relaxed crystal is itself among the listed phases, one from the Materials Project.", "The gap of an oxide of Zn, Cd, In or tetravalent Sn in r²SCAN is often half the real one."], "caution": "Some of these results are doubtful; see the notes after them.", "values": {"formation_energy_eV_per_atom": -1.309, "energy_above_hull_meV_per_atom": 42, "cohesive_energy_eV_per_atom": 4.24, "band_gap_eV": 0.55, "gap_is_direct": true, "least_direct_gap_eV": 0.55, "density_g_per_cm3": 7.03, "volume_Å3_per_atom": 13.71, "magnetic_order": "none", "dimensions_of_bonding": 3, "is_polar": false, "nearest_neighbours_Å": {"In–N": 2.1, "In–O": 2.12}, "neighbours": {"In1": "6 O at 2.19 Å [InO₆ octahedron]", "In2": "1 N at 2.10 Å and 3 O at 2.12 Å [InNO₃ tetrahedron, angles 106 to 113°]", "In3": "2 N at 2.14 Å and 4 O at 2.27 Å [InN₂O₄ octahedron, angles 84 to 96°]", "O": "4 In (1 at 2.12, 1 at 2.19 and 2 at 2.27 Å)", "N": "4 In (1 at 2.10 and 3 at 2.14 Å)"}, "shortest_distances_of_other_pairs_Å": {"In–In": 3.22}, "lowest_mixture_of_other_formulas": [{"formula": "In2O3", "space_group": "Ia-3", "share_of_atoms": 0.714, "formation_energy_eV_per_atom": -1.851, "structure_is_from": "the Materials Project"}, {"formula": "InN", "space_group": "P6_3mc", "share_of_atoms": 0.286, "formation_energy_eV_per_atom": -0.1, "structure_is_from": "the Materials Project"}], "energy_above_that_mixture_meV_per_atom": 42}, "structure": {"cell": {"a": 6.438, "c": 16.04}, "sites": [["In", "3a", 0, 0, 0], ["In", "6c", 0, 0, 0.3642], ["In", "9d", 0.5, 0, 0.5], ["O", "18h", 0.1578, 0.8422, 0.0815], ["N", "6c", 0, 0, 0.2333]], "relaxed_in": "r²SCAN", "before_relaxation": {"source": "a calculated one from the Materials Project", "space_group": "R-3m", "cell": {"a": 6.53, "c": 16.243}, "sites": [["In", "3a", 0, 0, 0], ["In", "6c", 0, 0, 0.3649], ["In", "9d", 0.5, 0, 0.5], ["O", "18h", 0.1574, 0.8426, 0.082], ["N", "6c", 0, 0, 0.2337]]}}, "notes_on_the_results": {"notes": ["With a gap as narrow as this crystal's, r²SCAN can put the wrong valley lowest, as it does in Ge.", "Through its 6 O, In1 shares edges with 6 In, and corners with 6 In (In–O–In 121°). Through its 3 O and 1 N, In2 shares corners with 12 In (In–N/O–In 120 to 125°). Through its 4 O and 2 N, In3 shares edges with 6 In, and corners with 6 In (In–N/O–In 120 to 125°).", "Learned potentials relaxed some other structures of this formula and put them higher, and DFT didn't calculate them, so one may still be lower. The nearest is in space group Ima2, and is estimated to lie about 20 meV per atom higher.", "No moments survive from a start with parallel spins.", "The band gap is direct, at Γ."]}, "run_times": {"relaxation_and_ground_state": ["The learned potential PET-MAD, first guess at the structure, which DFT may not use (14 atoms): 11 s on 4 vCPUs (AMD EPYC).", "r²SCAN single point, 2 runs (14 atoms): 11 s (6×6×6 k-mesh) and 17 s (4×4×4 k-mesh, spin-polarised) on 4 vCPUs (AMD EPYC).", "r²SCAN relaxation (14 atoms, 98 k-points, 5 steps): 17 s on 4 vCPUs (AMD EPYC).", "r²SCAN single point with band energies (14 atoms, 5×5×5 k-mesh, bands at 101 k-points): 9 s on 16 vCPUs (AMD EPYC).", "r²SCAN single point with band energies (14 atoms, 5×5×5 k-mesh, bands at 3 k-points): 7 s on 4 vCPUs (AMD EPYC).", "Together these used 6.6 vCPU-minutes."]}}